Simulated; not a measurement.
{"formula": "Sr2ZnGa5", "space_group": "Cmcm", "property": "relaxed structure and formation energy", "method": {"name": "r²SCAN", "program": "dft", "known_error": "On alloys and other crystals with few anions or none in our tests, it missed measured formation enthalpies by 0.05 eV per atom and volumes by 1.5% on average. Its competing phases and elements may have used any of our builds. Put on one zero, their energies agreed within 0.13 meV per atom in nine of ten, but about one magnetic run in fifty ended in another state."}, "notes": ["The hull is built from a list of measured and predicted phases of these elements, in the same method. Most of those were relaxed by a learned potential and then loosely by DFT, which in a few left the potential's cell as it was.", "The states at the Fermi level are averaged over about 0.1 eV.", "A label such as Sr1 counts that element's sites, in the structure's order.", "The formation energy is relative to fcc Sr (ferromagnetic in r²SCAN, unlike the real metal; the moments lower that metal by about 8 meV per Sr atom), hcp Zn and α-Ga.", "Our list of phases has no other structure of this formula, so none was compared."], "structure": {"cell": {"a": 4.319, "b": 18.591, "c": 9.044}, "sites": [["Sr", "4a", 0, 0, 0], ["Sr", "4c", 0, 0.2117, 0.25], ["Zn", "4c", 0, 0.568, 0.25], ["Ga", "4c", 0, 0.4262, 0.25], ["Ga", "8f", 0, 0.1741, 0.6114], ["Ga", "8f", 0, 0.3627, 0.5116]], "relaxed_in": "r²SCAN", "before_relaxation": {"source": "a calculated one from the Alexandria database", "space_group": "Cmcm", "cell": {"a": 4.553, "b": 17.256, "c": 9.279}, "sites": [["Sr", "4a", 0, 0, 0], ["Sr", "4c", 0, 0.2032, 0.25], ["Zn", "4c", 0, 0.5612, 0.25], ["Ga", "4c", 0, 0.4132, 0.25], ["Ga", "8f", 0, 0.1886, 0.6065], ["Ga", "8f", 0, 0.353, 0.5186]]}}, "values": {"formation_energy_eV_per_atom": -0.438, "energy_above_hull_meV_per_atom": 71, "cohesive_energy_eV_per_atom": 2.84, "band_gap_eV": 0.0, "states_at_fermi_level_per_eV_per_atom": 0.29, "unenhanced_sommerfeld_coefficient_mJ_per_K2_per_mol_of_atoms": 0.67, "density_g_per_cm3": 5.39, "volume_Å3_per_atom": 22.69, "magnetic_order": "none", "dimensions_of_bonding": 3, "is_polar": false, "nearest_neighbours_Å": {"Ga–Ga": 2.51, "Zn–Ga": 2.51, "Sr–Ga": 3.28}, "neighbours": {"Sr1": "10 Ga (4 at 3.35, 2 at 3.39 and 4 at 3.41 Å) and 4 Zn at 3.37 Å", "Sr2": "12 Ga at 3.28 to 3.67 Å and 2 Zn at 3.44 Å", "Zn": "3 Ga (2 at 2.51 and 1 at 2.64 Å) and 6 Sr (4 at 3.37 and 2 at 3.44 Å)", "Ga1": "1 Zn at 2.64 Å, 6 Ga (2 at 2.64 and 4 at 3.12 Å) and 4 Sr at 3.41 Å", "Ga2": "5 Ga (1 at 2.51, 2 at 2.52 and 2 at 3.12 Å) and 4 Sr (2 at 3.28, 1 at 3.34 and 1 at 3.39 Å)", "Ga3": "1 Zn at 2.51 Å, 3 Ga (2 at 2.52 and 1 at 2.64 Å) and 5 Sr (4 at 3.35 and 1 at 3.67 Å) [1 more Ga at 3.62 Å]"}, "lowest_mixture_of_other_formulas": [{"formula": "Sr2ZnGa7", "space_group": "P-4m2", "share_of_atoms": 0.417, "formation_energy_eV_per_atom": -0.468, "structure_is_from": "Alexandria"}, {"formula": "SrGa2", "space_group": "P6/mmm", "share_of_atoms": 0.375, "formation_energy_eV_per_atom": -0.602, "structure_is_from": "the Materials Project"}, {"formula": "SrZn2Ga2", "space_group": "I4/mmm", "share_of_atoms": 0.208, "formation_energy_eV_per_atom": -0.419, "structure_is_by_analogy": true}], "energy_above_that_mixture_meV_per_atom": 71}, "notes_on_the_results": {"notes": ["DFT reaches this structure both by itself and after a learned potential has taken the relaxation's first steps. No distortion of lower symmetry was looked for, except any that an order of spins or orbitals brings, so the crystal may be unstable against one.", "No moments survive from a start with parallel spins.", "Its electrons could fill whole bands, but these overlap the next by at least 1.81 eV."]}, "run_times": {"relaxation_and_ground_state": ["The learned potential PET-MAD, first guess at the structure, which DFT may not use (16 atoms): 12 s on 4 vCPUs (AMD EPYC).", "r²SCAN single point, 3 runs (16 atoms): from 19 s (120 k-points, light settings) to 42 s (24 k-points, spin-polarised) on 4 vCPUs (Intel Xeon), summing to 92 s.", "r²SCAN single point, 2 runs (16 atoms): 13 s (120 k-points, spin-polarised, light settings) and 17 s (270 k-points) on 16 vCPUs (Intel Xeon).", "r²SCAN relaxation, 4 runs (16 atoms): from 12 s (108 k-points, 2 steps) to 31 s (108 k-points, 7 steps) on 16 vCPUs, summing to 78 s.", "r²SCAN single point with band energies (16 atoms, 160 k-points, bands at 142 k-points): 16 s on 16 vCPUs (AMD EPYC).", "Together these used 40 vCPU-minutes."]}}